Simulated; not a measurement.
{"formula": "CaLaRh2Al", "space_group": "Imm2", "property": "optical response and colour of a metal", "method": {"name": "r²SCAN", "program": "dft", "known_error": "In our tests on 21 metals, its reflectance near 633 nm missed the measured one by 4 percentage points in the median, but by 19 to 28 in copper, TiN and AuAl₂, and in an earlier test by 38 in VN."}, "notes": ["The spectrum is that of independent particles, without local fields or spin–orbit coupling. The free electrons' damping isn't calculated, but taken as 0.1 eV. The transitions between bands are smeared by 0.1 eV, and their lifetimes, which would smooth peaks and dips, are left out.", "A reflectance is a flat surface's at normal incidence, and the colour is that of its mirror reflection in daylight. They and ε are means over polarisations. The film is free-standing and has that mean ε, and the sunlight is AM1.5G. The sphere is far smaller than the wavelength, and a value for a range is a mean over photon energy. The dip is the lowest clear local minimum from 390 to 750 nm, and its place is only rough.", "r²SCAN misplaces the f levels of La, so the transitions from or to them are unreliable.", "The lowest plasmon is taken as the first energy at which ε₁ rises through zero with an ε₂ under 2, or under 5 if that zero is sharp. The strongest peak of energy loss can lie far higher. Over 8 eV ε₁ often grazes zero, so the plasmon can be many eV wide, and another zero could have counted. Its energy hasn't been tested against measurement."], "values": {"unscreened_plasma_energy_of_free_electrons_eV": 3.52, "least_unscreened_plasma_energy_over_polarisations_eV": 2.49, "polarisation_of_plasmon_and_onset": "along a", "lowest_plasmon_eV": 9.07, "interband_onset_eV": null, "reflectance_percent": {"450 nm": 48, "550 nm": 46, "633 nm": 49, "650 nm": 49}, "permittivity_at_633_nm": {"ε1": 0.53, "ε2": 13}, "dip_in_reflectance": {"wavelength_nm": 540, "reflectance_percent": 46}, "interband_ε2": {"0.5 eV": 46, "0.75 eV": 42, "1 eV": 34, "1.25 eV": 29, "1.5 eV": 21, "2 eV": 13, "3 eV": 14, "5 eV": 5.6}, "colour_CIELAB": {"L*": 74, "a*": 2, "b*": -1, "C*": 2}, "sunlight_absorbed_by_an_opaque_piece_percent": 44, "daylight_through_a_10_nm_film_percent": 32, "width_of_hyperbolic_range_eV": 0.0, "absorption_of_a_small_sphere_in_water_um2_per_um3": {"400 to 700 nm": 16, "700 to 1350 nm": 5.9}, "mean_interband_ε2_from_800_to_2500_nm": 34}, "structure": {"cell": {"a": 4.029, "b": 5.92, "c": 8.989}, "sites": [["Ca", "2a", 0, 0, 0], ["La", "2a", 0, 0, 0.3901], ["Rh", "4d", 0, 0.2499, 0.7032], ["Al", "2b", 0, 0.5, 0.1982]], "relaxed_in": "r²SCAN", "starting_structure": "a guess, made by putting other elements into another crystal's structure, and relaxing or resizing it with learned potentials"}, "ground_state": {"method": "r²SCAN", "program": "dft", "energy_above_hull_meV_per_atom": 12, "magnetic_order": "none"}, "notes_on_the_results": {"notes": ["The free electrons' plasma energy is 3.52 eV (4.7 along a, 3.0 along b and 2.5 along c). The plasmon is given for light polarised along a, where the crystal conducts best. With the transitions between bands, the lowest plasmon lies at 9.07 eV, where that polarisation's ε₁ rises through zero and ε₂, with the free electrons' part, is 2.0.", "For light polarised along a, the ε₂ of the transitions between bands is already over 1 at 0.3 eV, the lowest energy that is looked at, so no onset is given. A clear window, in which it stays under 1 just above the plasmon, is looked for only where the plasmon lies under 5 eV.", "At 633 nm, by axis, ε is −8.1 + 13i along a, 3.0 + 15i along b and 6.7 + 11i along c. Depending on the polarisation, it reflects 62% along a, 46% along b and 38% along c, a contrast of 25 points by the unrounded values.", "The absorption of a small sphere of it in water has no strong, clear peak between 0.5 and 5 eV, but rises to 94 μm² per μm³ by 5 eV. The sphere's plasmon needs ε₁ near −3.5 and a small ε₂.", "From 1.53 eV to 3.40 eV, ε₁ is negative for one polarisation and positive for another, and that is the widest of several such stretches. But to count as hyperbolic it has to be larger in size than ε₂ in both, and no such range is 0.05 eV wide. Within that stretch it comes nearest at 1.97 eV, where ε is −7.9 + 13i along a, 3.1 + 15i along b and 6.8 + 11i along c."]}, "run_times": {"this_property": ["r²SCAN single point with independent-particle optics (5 atoms, 576 k-points, 288-point k-mesh for the optics, 88 bands, k·p interpolation between the k-points): 65 s on 4 vCPUs (AMD EPYC)."]}}